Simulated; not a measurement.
{"formula": "Sc2Te3", "space_group": "Fddd", "property": "point defect", "of": {"defect": "I on Te's site", "site": ["Te", "32h", 0.1247, 0.3749, 0.5419]}, "method": {"name": "r²SCAN+rVV10 supercell at one k-point, searched from several starting structures in PBEsol, corrected for its size, and set against HSE06's band edges, with the energies of the states that are stable or nearly so from a larger supercell of 120 atoms", "program": "VASP 6.6.1, with our DFT code for the band edges and the permittivity, and pydefect 0.10.1 for the correction", "known_error": "Twenty donors' levels were 0.15 eV from measured ones on average, but the seven deeper than 0.1 eV were 0.4 off and the worst 1.4; formation energies were 0.5 eV off for Schottky and Frenkel pairs, nearly all in halides, and a like calculation of neutral oxygen vacancies was 0.8 eV off; those tests had no larger supercell."}, "notes": ["Only the nearest neighbours are listed, so longer bonds may be left out. An element's sites are numbered in the order in which the structure lists them.", "The remaining notes are on the crystal's structure and ground state.", "With spin–orbit coupling a gap in r²SCAN+rVV10 is usually too narrow, so it needn't be nearer the real one than the gap without."], "caution": "Some of these results are doubtful; see the notes after them.", "structure": {"origin_choice": 2, "cell": {"a": 8.255, "b": 11.661, "c": 24.681}, "sites": [["Sc", "16g", 0.125, 0.125, 0.0428], ["Sc", "16g", 0.125, 0.125, 0.3746], ["Te", "16e", 0.378, 0.125, 0.125], ["Te", "32h", 0.1247, 0.3749, 0.5419]], "relaxed_in": "r²SCAN+rVV10", "starting_structure": "a measured one from the Crystallography Open Database"}, "values": {"host_band_gap_eV": 0.6, "stable_charges": [1, 0], "transition_levels": [{"charges": "+1/0", "above_valence_band_eV": 0.59, "below_conduction_band_eV": 0.01, "kind": "shallow donor"}], "formation_energy_with_fermi_level_at_valence_band_top_eV": {"+1": -0.21, "0": 0.38}, "formation_energy_with_fermi_level_in_mid_gap_eV": 0.09, "growth_for_these_energies": {"favours_the_defect": "most", "chemical_potentials_from_elements_at_0_K_eV": {"I": -1.34, "Te": -1.26}, "in_equilibrium_with": ["solid Sc₃Te₄ (structure by analogy)", "solid ScI₃ (structure by analogy)"]}}, "ground_state": {"method": "r²SCAN+rVV10", "program": "our DFT code", "energy_above_hull_meV_per_atom": 0, "magnetic_order": "none"}, "notes_on_the_results": {"notes": ["Charges from +1 to −1 were calculated, in a supercell of 60 atoms whose images lie 11.7 Å apart. There, at one mean-value k-point, away from Γ, VASP relaxed 25 defect structures with PBEsol, and then, with r²SCAN+rVV10, the best at each charge that the defect held. A relaxation stops, often at its first step in the second functional, once it is predicted to gain under 4 meV more in the first or 8 meV in the second, and that gain is counted. One that runs out of steps may have up to 50 meV left. The size correction (after Kumagai and Oba) uses a static permittivity of 22 to 23 by axis, from our DFT code's perturbation theory with r²SCAN. That functional gives this crystal a direct gap of only 0.26 eV, so the permittivity is a rough one, from a coarse k-mesh that avoids the points of high symmetry. Each of two sites of Te had its own search through the charges. The numbers here are for the site Te2, on which the defect costs least in r²SCAN+rVV10, to within 0.05 eV, at a charge of +1.", "Aligned by the mean electrostatic potential, HSE06's valence-band top lies 0.14 eV below r²SCAN+rVV10's, and its conduction-band bottom 0.22 eV above r²SCAN+rVV10's, whose gap is 0.24 eV with the supercell's settings. Spin–orbit coupling is left out, and may narrow that gap by up to a few tenths of an eV. Unless it is said below, a deep level stays put while those edges move, so its depth changes by that edge's shift.", "With r²SCAN+rVV10, VASP also relaxed the states that are stable or nearly so in a larger supercell, of 120 atoms whose images lie 16.0 Å apart, and corrected them likewise. That changed their energies by +0.01 eV at +1. The results include those changes, while the structures and any other state's energy are the first cell's. Counting from the valence-band top, the first cell alone gave (+1/0) shallow, under 0.01 eV from the conduction-band bottom by a hydrogen-like model.", "The level (+1/0) is shallow: no deeper state of its electron was found by a search that began in PBEsol, and a hydrogen-like model with a calculated band mass of 0.36 free-electron masses binds it by under 0.01 eV.", "At a charge of +1, it has 4 Sc at 3.02 to 3.12 Å, where Te had 4 Sc at 2.90 to 2.94 Å.", "At a charge of −1 the extra electrons spread widely from each of the search's usual starting structures that settled in PBEsol, whose conduction band lies too low. So four distorted starting structures were relaxed again at a k-point where that band lies 0.18 eV higher. None gave a settled structure with those electrons localised in the gap. A DX centre isn't ruled out.", "The levels on the other site are only for information, and are from r²SCAN+rVV10's energies in the first supercell, counted from HSE06's valence-band top. On Te1 it costs 0.03 eV more in mid-gap, and has (+1/0) shallow, under 0.01 eV from the conduction-band bottom by a hydrogen-like model.", "I₂ is taken as no richer than at 1000 K and 1 bar, and all else is at 0 K. With the Fermi level less than 0.21 eV above the valence-band top its energy is below zero, so it would form until it had pushed the Fermi level back.", "Another form of this crystal is 1 meV per atom lower, so this one may be unstable to a distortion that this supercell can't hold.", "The remaining notes are on the crystal's structure and ground state.", "In r²SCAN+rVV10, a gap as narrow as this crystal's is often half the real one, or less."]}, "run_times": {"this_property": ["Our DFT code, r²SCAN single point (20 atoms, 25 k-points): 12 s on 4 vCPUs (AMD EPYC).", "Our DFT code, r²SCAN single point (20 atoms, 96 k-points): 12 s on 16 vCPUs (AMD EPYC).", "Our DFT code, r²SCAN single point with band energies, 2 runs (20 atoms, 48 k-points): 14 s (bands at 18 k-points) and 26 s (bands at 63 k-points) on 16 vCPUs (AMD EPYC).", "Our DFT code, HSE06 single point with band energies, 2 runs (20 atoms, 32 k-points): 2.6 min (bands at 4 k-points) and 3.7 min (bands at 1 k-point) on 32 vCPUs (AMD EPYC).", "Our DFT code, r²SCAN single point with band energies (20 atoms, 32 k-points, bands at 4 k-points): 3 s on one H100 GPU.", "Our DFT code, r²SCAN DFPT permittivity and Born charges with their ground state (20 atoms, 15 k-points): 76 s on one H100 GPU.", "Our DFT code, r²SCAN DFPT Γ-point phonons with their ground state (20 atoms, 15 k-points): 39 min on 16 vCPUs (AMD EPYC).", "pydefect, finite-size charge corrections, 24 runs: 2 to 3 s each on 4 vCPUs (AMD EPYC), summing to 51 s.", "Its runs, timed or not, include those on the perfect crystal, and any on an element, but not those behind its hull of competing phases."]}}